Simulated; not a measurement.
{"series": "H replaced by Cl, on Si₀.₅Ge₀.₅(100)-(2×1), with one H on each dimer atom", "what_changes": "the coverage", "about": "These values are gathered from the members' own records, and the series may have further members that aren't given here. A pair of members is compared in the methods that have both. The methods disagree on it if two put it in opposite orders, each by more than any stated margin, and it's otherwise too close to tell if one is within that margin. Signs are counted likewise. A percentage is null where the mean size is within the margin. Agreement between methods doesn't show that they're right.", "quantities": [{"quantity": "the mean energy of H(surface) + HCl(g) → Cl(surface) + H₂(g), in eV", "methods_and_checks": ["r²SCAN+rVV10, on the lowest structures that a search on learned potentials and DFT's relaxations found. A mean or a change counts from the starting surface. RPBE, rev-vdW-DF2 and HSE06 are single points on the r²SCAN+rVV10 structures and lattice, and of those only rev-vdW-DF2 has dispersion. The cell keeps the untreated lattice, so a modified layer can be strained. Energies have no zero-point, thermal or spin–orbit terms, and none is a barrier. Against measurements, r²SCAN+rVV10 overbound atoms on metals by a mean 12% of their bonds (28% for halogens), where RPBE erred by 5%, and its shifts of levels were off by 38%. Both missed our marks. No binding energy was checked on a semiconductor."], "members": [{"member": "0.8 per nm², or 1/8 for each (1×1) cell of the unreconstructed face", "note": "The added atoms lie on the surface, and break none of its back bonds.", "r²SCAN+rVV10": -0.87, "RPBE": -0.66, "rev-vdW-DF2": -0.86, "HSE06": -0.67}, {"member": "1.6 per nm², or 1/4 for each (1×1) cell of the unreconstructed face", "note": "The added atoms lie on the surface, and break none of its back bonds.", "r²SCAN+rVV10": -0.86, "RPBE": -0.66, "rev-vdW-DF2": -0.86, "HSE06": -0.67}, {"member": "3.3 per nm², or 1/2 for each (1×1) cell of the unreconstructed face", "note": "The added atoms lie on the surface, and break none of its back bonds.", "r²SCAN+rVV10": -0.85, "RPBE": -0.66, "rev-vdW-DF2": -0.85, "HSE06": -0.66}, {"member": "4.9 per nm², or 3/4 for each (1×1) cell of the unreconstructed face", "note": "The added atoms lie on the surface, and break none of its back bonds.", "r²SCAN+rVV10": -0.77, "RPBE": -0.57, "rev-vdW-DF2": -0.77, "HSE06": -0.56}, {"member": "6.5 per nm², or 1 for each (1×1) cell of the unreconstructed face", "note": "The added atoms lie on the surface, and break none of its back bonds.", "r²SCAN+rVV10": -0.71, "RPBE": -0.5, "rev-vdW-DF2": -0.72, "HSE06": -0.5}], "agreement": {"margin": 0.03, "all methods": {"on_each_member's_sign": {"agree": 5, "disagree": 0}, "on_each_pair's_order": {"agree": 7, "disagree": 0, "too_close_to_tell": 3}}, "RPBE against r²SCAN+rVV10": {"on_each_member's_sign": {"agree": 5, "disagree": 0}, "on_each_pair's_order": {"agree": 7, "disagree": 0, "too_close_to_tell": 3}, "mean_difference": 0.202, "mean_absolute_difference_as_percent_of_the_mean_size": 24.9, "mean_absolute_difference_in_changes_between_members_as_percent_of_their_mean_size": 12.2}, "rev-vdW-DF2 against r²SCAN+rVV10": {"on_each_member's_sign": {"agree": 5, "disagree": 0}, "on_each_pair's_order": {"agree": 7, "disagree": 0, "too_close_to_tell": 3}, "mean_difference": 0.0, "mean_absolute_difference_as_percent_of_the_mean_size": 0.5, "mean_absolute_difference_in_changes_between_members_as_percent_of_their_mean_size": 9.8}, "HSE06 against r²SCAN+rVV10": {"on_each_member's_sign": {"agree": 5, "disagree": 0}, "on_each_pair's_order": {"agree": 7, "disagree": 0, "too_close_to_tell": 3}, "mean_difference": 0.2, "mean_absolute_difference_as_percent_of_the_mean_size": 24.6, "mean_absolute_difference_in_changes_between_members_as_percent_of_their_mean_size": 14.6}}}, {"quantity": "the rise of the vacuum level over the slab's inside, in eV", "methods_and_checks": ["r²SCAN+rVV10, on the lowest structures that a search on learned potentials and DFT's relaxations found. A mean or a change counts from the starting surface. RPBE, rev-vdW-DF2 and HSE06 are single points on the r²SCAN+rVV10 structures and lattice, and of those only rev-vdW-DF2 has dispersion. The cell keeps the untreated lattice, so a modified layer can be strained. Energies have no zero-point, thermal or spin–orbit terms, and none is a barrier. Against measurements, r²SCAN+rVV10 overbound atoms on metals by a mean 12% of their bonds (28% for halogens), where RPBE erred by 5%, and its shifts of levels were off by 38%. Both missed our marks. No binding energy was checked on a semiconductor."], "members": [{"member": "0.8 per nm², or 1/8 for each (1×1) cell of the unreconstructed face", "r²SCAN+rVV10": 0.19, "RPBE": 0.18, "rev-vdW-DF2": 0.18, "HSE06": 0.2}, {"member": "1.6 per nm², or 1/4 for each (1×1) cell of the unreconstructed face", "r²SCAN+rVV10": 0.36, "RPBE": 0.35, "rev-vdW-DF2": 0.35, "HSE06": 0.39}, {"member": "3.3 per nm², or 1/2 for each (1×1) cell of the unreconstructed face", "r²SCAN+rVV10": 0.65, "RPBE": 0.62, "rev-vdW-DF2": 0.62, "HSE06": 0.7}, {"member": "4.9 per nm², or 3/4 for each (1×1) cell of the unreconstructed face", "r²SCAN+rVV10": 1.04, "RPBE": 0.98, "rev-vdW-DF2": 0.98, "HSE06": 1.11}, {"member": "6.5 per nm², or 1 for each (1×1) cell of the unreconstructed face", "r²SCAN+rVV10": 1.35, "RPBE": 1.27, "rev-vdW-DF2": 1.28, "HSE06": 1.44}], "agreement": {"margin": 0.03, "all methods": {"on_each_member's_sign": {"agree": 5, "disagree": 0}, "on_each_pair's_order": {"agree": 10, "disagree": 0}}, "RPBE against r²SCAN+rVV10": {"on_each_member's_sign": {"agree": 5, "disagree": 0}, "on_each_pair's_order": {"agree": 10, "disagree": 0}, "mean_difference": -0.038, "mean_absolute_difference_as_percent_of_the_mean_size": 5.3, "mean_absolute_difference_in_changes_between_members_as_percent_of_their_mean_size": 6.3}, "rev-vdW-DF2 against r²SCAN+rVV10": {"on_each_member's_sign": {"agree": 5, "disagree": 0}, "on_each_pair's_order": {"agree": 10, "disagree": 0}, "mean_difference": -0.036, "mean_absolute_difference_as_percent_of_the_mean_size": 5.0, "mean_absolute_difference_in_changes_between_members_as_percent_of_their_mean_size": 5.7}, "HSE06 against r²SCAN+rVV10": {"on_each_member's_sign": {"agree": 5, "disagree": 0}, "on_each_pair's_order": {"agree": 10, "disagree": 0}, "mean_difference": 0.05, "mean_absolute_difference_as_percent_of_the_mean_size": 7.0, "mean_absolute_difference_in_changes_between_members_as_percent_of_their_mean_size": 6.7}}}, {"quantity": "the energy to take off SiCl(g), in eV", "methods_and_checks": ["r²SCAN+rVV10. Each value is one local removal from the lowest structure that a search found, with ligands from within 5 Å. What stays behind was only relaxed, so a value is an upper bound, and can jump by several eV between members with the atom that was within reach and how well its hole heals. All the methods share those structures, so their agreement doesn't make such a jump a trend in etching. None has been checked against a measurement. RPBE, rev-vdW-DF2 and HSE06 are single points on the r²SCAN+rVV10 structures and lattice, and of those only rev-vdW-DF2 has dispersion. The cell keeps the untreated lattice, so a modified layer can be strained. Energies have no zero-point, thermal or spin–orbit terms, and none is a barrier."], "members": [{"member": "0.8 per nm², or 1/8 for each (1×1) cell of the unreconstructed face", "note": "Bonds cut: 3 Ge–Si. It had 1 of its 1 ligand already. With the rest in its lowest known form it would be 5.59 eV in r²SCAN+rVV10.", "r²SCAN+rVV10": 5.75, "RPBE": 4.51, "rev-vdW-DF2": 5.12, "HSE06": 5.52}, {"member": "1.6 per nm², or 1/4 for each (1×1) cell of the unreconstructed face", "note": "Bonds cut: 3 Ge–Si. It had 1 of its 1 ligand already.", "r²SCAN+rVV10": 5.77, "RPBE": 4.53, "rev-vdW-DF2": 5.14, "HSE06": 5.54}, {"member": "3.3 per nm², or 1/2 for each (1×1) cell of the unreconstructed face", "note": "Bonds cut: 3 Ge–Si. It had 1 of its 1 ligand already.", "r²SCAN+rVV10": 5.77, "RPBE": 4.53, "rev-vdW-DF2": 5.14, "HSE06": 5.53}, {"member": "4.9 per nm², or 3/4 for each (1×1) cell of the unreconstructed face", "note": "Bonds cut: 3 Ge–Si. It had 1 of its 1 ligand already.", "r²SCAN+rVV10": 5.62, "RPBE": 4.3, "rev-vdW-DF2": 4.97, "HSE06": 5.34}, {"member": "6.5 per nm², or 1 for each (1×1) cell of the unreconstructed face", "note": "Bonds cut: 3 Ge–Si. It had 1 of its 1 ligand already. With the rest in its lowest known form it would be 4.73 eV in r²SCAN+rVV10.", "r²SCAN+rVV10": 5.52, "RPBE": 4.17, "rev-vdW-DF2": 4.82, "HSE06": 5.25}], "agreement": {"margin": 0.03, "all methods": {"on_each_member's_sign": {"agree": 5, "disagree": 0}, "on_each_pair's_order": {"agree": 7, "disagree": 0, "too_close_to_tell": 3}}, "RPBE against r²SCAN+rVV10": {"on_each_member's_sign": {"agree": 5, "disagree": 0}, "on_each_pair's_order": {"agree": 7, "disagree": 0, "too_close_to_tell": 3}, "mean_difference": -1.28, "mean_absolute_difference_as_percent_of_the_mean_size": 22.5, "mean_absolute_difference_in_changes_between_members_as_percent_of_their_mean_size": 46.2}, "rev-vdW-DF2 against r²SCAN+rVV10": {"on_each_member's_sign": {"agree": 5, "disagree": 0}, "on_each_pair's_order": {"agree": 7, "disagree": 0, "too_close_to_tell": 3}, "mean_difference": -0.648, "mean_absolute_difference_as_percent_of_the_mean_size": 11.4, "mean_absolute_difference_in_changes_between_members_as_percent_of_their_mean_size": 24.6}, "HSE06 against r²SCAN+rVV10": {"on_each_member's_sign": {"agree": 5, "disagree": 0}, "on_each_pair's_order": {"agree": 7, "disagree": 0, "too_close_to_tell": 3}, "mean_difference": -0.25, "mean_absolute_difference_as_percent_of_the_mean_size": 4.4, "mean_absolute_difference_in_changes_between_members_as_percent_of_their_mean_size": 21.5}}}, {"quantity": "the energy to take off GeCl₄(g), in eV", "methods_and_checks": ["r²SCAN+rVV10. Each value is one local removal from the lowest structure that a search found, with ligands from within 5 Å. What stays behind was only relaxed, so a value is an upper bound, and can jump by several eV between members with the atom that was within reach and how well its hole heals. All the methods share those structures, so their agreement doesn't make such a jump a trend in etching. None has been checked against a measurement. RPBE, rev-vdW-DF2 and HSE06 are single points on the r²SCAN+rVV10 structures and lattice, and of those only rev-vdW-DF2 has dispersion. The cell keeps the untreated lattice, so a modified layer can be strained. Energies have no zero-point, thermal or spin–orbit terms, and none is a barrier."], "members": [{"member": "3.3 per nm², or 1/2 for each (1×1) cell of the unreconstructed face", "note": "Bonds cut: 2 Ge–Si, 1 Ge–Ge, 1 Ge–H and 4 Si–Cl. It had none of its 4 ligands, and took 4 from other atoms. With the rest in its lowest known form it would be 6.29 eV in r²SCAN+rVV10.", "r²SCAN+rVV10": 8.05, "RPBE": 6.62, "rev-vdW-DF2": 7.5, "HSE06": 7.61}, {"member": "4.9 per nm², or 3/4 for each (1×1) cell of the unreconstructed face", "note": "Bonds cut: 2 Ge–Ge, 1 Ge–Si and 3 Si–Cl. It had 1 of its 4 ligands, and took 3 from other atoms.", "r²SCAN+rVV10": 7.11, "RPBE": 5.36, "rev-vdW-DF2": 6.33, "HSE06": 6.51}, {"member": "6.5 per nm², or 1 for each (1×1) cell of the unreconstructed face", "note": "Bonds cut: 2 Ge–Ge, 1 Ge–Si and 3 Si–Cl. It had 1 of its 4 ligands, and took 3 from other atoms. With the rest in its lowest known form it would be 5.35 eV in r²SCAN+rVV10.", "r²SCAN+rVV10": 7.02, "RPBE": 5.11, "rev-vdW-DF2": 6.21, "HSE06": 6.33}], "agreement": {"margin": 0.03, "all methods": {"on_each_member's_sign": {"agree": 3, "disagree": 0}, "on_each_pair's_order": {"agree": 3, "disagree": 0}}, "RPBE against r²SCAN+rVV10": {"on_each_member's_sign": {"agree": 3, "disagree": 0}, "on_each_pair's_order": {"agree": 3, "disagree": 0}, "mean_difference": -1.7, "mean_absolute_difference_as_percent_of_the_mean_size": 22.9, "mean_absolute_difference_in_changes_between_members_as_percent_of_their_mean_size": 46.6}, "rev-vdW-DF2 against r²SCAN+rVV10": {"on_each_member's_sign": {"agree": 3, "disagree": 0}, "on_each_pair's_order": {"agree": 3, "disagree": 0}, "mean_difference": -0.713, "mean_absolute_difference_as_percent_of_the_mean_size": 9.6, "mean_absolute_difference_in_changes_between_members_as_percent_of_their_mean_size": 25.2}, "HSE06 against r²SCAN+rVV10": {"on_each_member's_sign": {"agree": 3, "disagree": 0}, "on_each_pair's_order": {"agree": 3, "disagree": 0}, "mean_difference": -0.577, "mean_absolute_difference_as_percent_of_the_mean_size": 7.8, "mean_absolute_difference_in_changes_between_members_as_percent_of_their_mean_size": 24.3}}}, {"quantity": "the energy to take off GeCl(g), in eV", "methods_and_checks": ["r²SCAN+rVV10. Each value is one local removal from the lowest structure that a search found, with ligands from within 5 Å. What stays behind was only relaxed, so a value is an upper bound, and can jump by several eV between members with the atom that was within reach and how well its hole heals. All the methods share those structures, so their agreement doesn't make such a jump a trend in etching. None has been checked against a measurement. RPBE, rev-vdW-DF2 and HSE06 are single points on the r²SCAN+rVV10 structures and lattice, and of those only rev-vdW-DF2 has dispersion. The cell keeps the untreated lattice, so a modified layer can be strained. Energies have no zero-point, thermal or spin–orbit terms, and none is a barrier."], "members": [{"member": "4.9 per nm², or 3/4 for each (1×1) cell of the unreconstructed face", "note": "Bonds cut: 2 Ge–Ge and 1 Ge–Si. It had 1 of its 1 ligand already.", "r²SCAN+rVV10": 5.13, "RPBE": 3.77, "rev-vdW-DF2": 4.49, "HSE06": 4.85}, {"member": "6.5 per nm², or 1 for each (1×1) cell of the unreconstructed face", "note": "Bonds cut: 2 Ge–Ge and 1 Ge–Si. It had 1 of its 1 ligand already. With the rest in its lowest known form it would be 4.63 eV in r²SCAN+rVV10.", "r²SCAN+rVV10": 5.09, "RPBE": 3.71, "rev-vdW-DF2": 4.44, "HSE06": 4.81}], "agreement": {"margin": 0.03, "all methods": {"on_each_member's_sign": {"agree": 2, "disagree": 0}, "on_each_pair's_order": {"agree": 1, "disagree": 0}}, "RPBE against r²SCAN+rVV10": {"on_each_member's_sign": {"agree": 2, "disagree": 0}, "on_each_pair's_order": {"agree": 1, "disagree": 0}, "mean_difference": -1.37, "mean_absolute_difference_as_percent_of_the_mean_size": 26.8, "mean_absolute_difference_in_changes_between_members_as_percent_of_their_mean_size": 50.0}, "rev-vdW-DF2 against r²SCAN+rVV10": {"on_each_member's_sign": {"agree": 2, "disagree": 0}, "on_each_pair's_order": {"agree": 1, "disagree": 0}, "mean_difference": -0.645, "mean_absolute_difference_as_percent_of_the_mean_size": 12.6, "mean_absolute_difference_in_changes_between_members_as_percent_of_their_mean_size": 25.0}, "HSE06 against r²SCAN+rVV10": {"on_each_member's_sign": {"agree": 2, "disagree": 0}, "on_each_pair's_order": {"agree": 1, "disagree": 0}, "mean_difference": -0.28, "mean_absolute_difference_as_percent_of_the_mean_size": 5.5, "mean_absolute_difference_in_changes_between_members_as_percent_of_their_mean_size": 0.0}}}]}